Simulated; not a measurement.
{"property": "adsorption energy", "adsorbate": "SiH4", "adsorbate_name": "silane", "adsorbate_formula": "H4Si", "surface": "Pt(111), with a quarter layer of O in fcc hollows (2×2)", "series": ["Adsorption of the hydrides of Si, P, S and Cl on Pt(111), with a quarter layer of O in fcc hollows (2×2), changing the element", "Adsorption of the chlorosilanes on Pt(111), with a quarter layer of O in fcc hollows (2×2), changing the number of Cl", "Adsorption of SiH4 on metals with adsorbed O, changing the metal, with its usual cover of O"], "definition": "The energy of the slab with one adsorbate, less those of the relaxed clean slab and the free adsorbate, so that a negative one means binding. It has no zero-point, thermal or spin–orbit term.", "method": "Plane-wave PAW DFT, with a dipole correction and Gaussian smearing of 0.2 eV, extrapolated to none. r²SCAN+rVV10 relaxed the slabs at a cutoff of 570 eV with a shifted 2×2 mesh, and their energies are single points with a Γ-centred 3×3 mesh. rev-vdW-DF2 and vdW-DF2 each relaxed the lowest structure and its references again, with no search of its own (so a looser form may be lower in it) and with the slab scaled to its own lattice, at 510 eV (570 for vdW-DF2). The free adsorbate is in a box, at Γ with 0.01 eV of smearing. The DFT code's cutoffs are the middle of a smooth edge, and its single points have its search for lower electronic states. The slab's runs have no spin.", "slab": "The slab was cut from the bulk crystal, with 4 atomic layers. The lowest 2 are held at the bulk's places. Its cell has 64 Pt and 4 O, and one adsorbate on one side, which is 0.94 per nm².", "search": "The learned potential PET-MAD with D3 and another learned potential proposed poses from 208 starts and 48 further moves. DFT took a few steps in 14 trials, and went on to relax 9. The search was for the whole molecule, and didn't look for its reactions, whose products may lie much lower. Starts were put in contact, so a barrier may lie between the gas and a structure here.", "known_errors": "This sort of face wasn't checked against measurements. On others r²SCAN+rVV10 mostly bound small adsorbates too strongly, with mean errors of 23% for atoms, radicals and CO on bare metals, 31% for other molecules there and 41% on bare conducting compounds. Against the RPA on its own structures, on Cu, Ru, Mo and TiN, r²SCAN+rVV10 bound molecules more strongly by 0.42 eV on average (44%, in 38 cases), and atoms and radicals by 0.45 eV (12%, in 17). rev-vdW-DF2 did so by 21% and 13%. In 70 random cases, two searches that were at least as thorough as this one differed by over 0.05 eV in five (by up to 1.2 eV, or about 50%), and in a sixth only one of them found a minimum with the molecule whole. So a lower structure is missed in a few per cent or more. In 25 cases, 1.3 to 2 times the area moved the energy by 0.02 eV on average (1%), and 0.19 at most. On ten metallic faces two more held layers moved CO's and O's energies by 0.06 eV on average (2%), and by 0.13 at most.", "adsorption_energy_eV": {"r²SCAN+rVV10": -0.32, "rev-vdW-DF2": -0.25, "vdW-DF2": -0.35}, "agreement": "The 3 functionals agree on the sign. They span 0.10 eV, or 31% of r²SCAN+rVV10's value.", "lower_product_from_another_start": {"about": "So in r²SCAN+rVV10 the whole adsorbate is at best metastable. The barrier to this wasn't calculated and may be high, and other products may lie lower.", "binding": "It is split into SiH (bonded to the surface's O and Pt) and 3 × H (bonded to the surface's Pt). Within the adsorbate 3 Si–H bonds opened. Within the slab 2 Pt–O bonds opened.", "energy_from_the_same_zero_eV": {"r²SCAN+rVV10": -3.95, "rev-vdW-DF2": -3.5, "vdW-DF2": -2.17}}, "in_r²SCAN+rVV10": {"geometry": {"about": "A bond here is a distance within 0.4 Å of the sum of two covalent radii, or 0.3 Å with H.", "binding": "No atom of it is within bonding distance of the surface, and it has no ordinary hydrogen bond.", "pair_that_comes_nearest_to_a_bond_ang": {"adsorbate Si to surface Pt": 3.7}, "height_of_its_lowest_Si_over_the_outermost_O_ang": 2.31, "its_most_changed_bonds_free_and_adsorbed_ang": {"Si–H": [[1.481, 1.486], [1.481, 1.485], [1.481, 1.485], [1.481, 1.484]]}, "largest_move_in_the_slab_but_for_H_ang": {"Pt": 0.02}, "shortest_distance_to_its_periodic_images_ang": 8.68}, "parts_of_the_energy_eV": {"straining_the_slab": 0.0, "straining_the_adsorbate": 0.0, "joining_the_two_in_those_shapes": -0.32}, "rVV10's_term_within_the_whole_eV": -0.21, "bader_charges_e": {"net_on_the_adsorbate's_atoms": 0.01}, "dipole_of_the_free_adsorbate_debye": 0.0, "work_function_clean_and_covered_eV": [5.89, 5.77], "d_band_centre_of_the_clean_site_from_the_fermi_level_eV": {"Pt": -2.83}, "vibrations": {"about": "Harmonic and unscaled. The slab is fixed. Modes against the surface are rough, and those under 100 cm⁻¹ aren't listed.", "free_per_cm": [2243, 2243, 2242, 2233, 977, 977, 908, 907, 907], "adsorbed_per_cm": [2222, 2211, 2209, 2199, 961, 960, 894, 893, 880, 167, 148, 110], "change_of_zero_point_energy_on_adsorption_eV": 0.02}, "structure": {"about": "In Å, from the slab's nearest atom, with z along the outward normal.", "cell_ang": [[11.102, 0.0, 0.0], [-5.551, 9.615, 0.0], [0.0, 0.0, 25.0]], "adsorbate": ["Si 0.17 -2.96 2.32", "H 0.15 -4.38 1.90", "H -1.05 -2.28 1.81", "H 1.37 -2.29 1.75", "H 0.21 -2.87 3.80"], "nearest_atoms_of_the_slab": ["O 0.00 0.00 0.00", "Pt 0.00 -1.66 -1.14", "O 2.78 -4.81 0.00", "Pt 1.34 -3.98 -1.15", "Pt 2.78 -1.61 -1.26", "Pt -1.34 -3.97 -1.13", "O -2.77 -4.81 0.00", "Pt -2.77 -1.61 -1.26", "Pt 0.00 -6.41 -1.26", "Pt 1.44 0.83 -1.12"]}}, "as_the_other_functionals_relaxed_it": {"rev-vdW-DF2": {"lattice_longer_by_percent": 0.7, "distance_from_its_Si_to_Pt_ang": 3.87}, "vdW-DF2": {"lattice_longer_by_percent": 4.9, "binding": "1 of its H is bonded to 1 Pt of the surface.", "bond_from_its_H_to_Pt_ang": 1.93}}, "orbital_levels_from_the_vacuum_eV": {"about": "An empty level within 1.2 eV of the vacuum is left out.", "r²SCAN+rVV10": {"free_adsorbate": {"highest_filled": -8.83}}}, "runs_below": "They are those on the slab with its adsorbate, and any that ran out of memory. The references' had like inputs, and are left out with their warnings. The first steps were stopped after six on purpose, which the DFT code can call a failure.", "run_times": ["relaxations with a learned potential, and not DFT (73 atoms): 20 s on one shared H100.", "search for poses with the learned potential PET-MAD-S 1.6.0 and D3 (73 atoms): 1,024 s on 16 vCPUs (AMD EPYC).", "r²SCAN+rVV10 first steps from several poses in the DFT code, 4 runs (73 atoms): 531 to 952 s each on 8 vCPUs (AMD EPYC).", "r²SCAN+rVV10 relaxation, 8 runs (73 atoms): 131 to 927 s each on 8 vCPUs (AMD EPYC, Intel Xeon).", "r²SCAN+rVV10 forces at displaced structures, for vibrations, in the DFT code, 2 runs (73 atoms): 2,518 to 2,735 s each on 8 vCPUs (AMD EPYC).", "r²SCAN+rVV10 single point, 4 runs (73 atoms): 428 to 946 s each on 8 vCPUs (AMD EPYC).", "rev-vdW-DF2 relaxation, 2 runs (73 atoms): 169 to 184 s each on 8 vCPUs (AMD EPYC).", "rev-vdW-DF2 single point, 2 runs (73 atoms): 94 to 102 s each on 8 vCPUs (AMD EPYC).", "vdW-DF2 relaxation, 2 runs (73 atoms): 233 to 788 s each on 8 vCPUs (AMD EPYC).", "vdW-DF2 single point, 2 runs (73 atoms): 127 to 194 s each on 8 vCPUs (AMD EPYC)."]}